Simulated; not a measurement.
{"subject": "Diffusion of H as an interstitial, at charge +1, along the Σ11 (113)[1-10] symmetric tilt boundary of Si (diamond)", "series": ["Interstitials diffusing along the Σ11 (113)[1-10] symmetric tilt boundary of Si (diamond), in which the moving element or its charge changes", "Diffusion of H as an interstitial, at charge +1, along grain boundaries of Si (diamond), in which the boundary changes"], "method": "Plane-wave PAW r²SCAN, at a cutoff of 510 eV, with no spin–orbit coupling, zero-point energy, tunnelling or entropy. The periodic cell has 240 sites and one defect, 11.5 Å from its images. Its size is fixed, as are the atoms at its second boundary, 16.9 Å away. The perfect crystal's cell has 216 sites, and meshes that are about as dense. A learned potential proposed the defect's forms and the hops between them, some of several atoms at once, within about 4.5 Å of the boundary. An optimiser of ours then relaxed on r²SCAN's forces the forms that might be lowest, and the forms and saddles of the lowest routes, aiming at 0.03 eV/Å, on 4 k-points and with a Gaussian smearing of 0.01 eV. Those runs had no spin. Hops in which atoms pass from site to site in a ring round the cell were left out. Each relaxed hop was traced from end to end, in steps that move no atom by more than about 0.7 Å, so a short one may have no points but its ends and its top. No frequencies were calculated. Each energy is a single point on 4 k-points, with a search for lower electronic states, extrapolated from a smearing of 0.01 eV. In the hybrids that search is the program's lighter one. The other methods are such single points on r²SCAN's deciding structures, on 4 k-points, scaled to their own volume of Si: HSE06 (480 eV, lengths × 0.999), DD-PBE0 (480 eV, lengths × 1.0024) and PBEsol (480 eV, lengths × 0.9978). Lengths, charges and moments are r²SCAN's. DD-PBE0 is a dielectric-dependent hybrid, whose share of exact exchange, 0.085, is one over r²SCAN's electronic permittivity of the host. The cell's charge is fixed, on a uniform background, with no correction for its images. Levels are means over the k-points, counted from the perfect crystal's valence edge. One with little share near the defect is the host's. The cell's charge bends the bands, and so shifts them by tenths of an eV or more. A route is a chain of hops that carries H on without end, at least partly along the named direction, and its migration barrier is its highest point over that defect's lowest form. Each migration barrier counts from the lowest state in its own cell, so where the boundary binds the mover it can have a higher one than the crystal and still carry more.", "known_errors": "In random cases with a gap, a second search, twice as hard and on another potential, changed the easiest direction's value by 0.14 eV on average (10% of the mean value), and by over 0.1 eV in 2 of 12, and the other direction's by 0.05 eV on average (3% of the mean value), and by over 0.1 eV in 1 of 10. In tests, mostly of metals' grain boundaries, a new search in a cell of about twice the area changed the easiest direction's value by 0.15 eV on average (8% of the mean value), and by over 0.1 eV in 7 of 12, and the other direction's by 0.13 eV on average (6% of the mean value), and by over 0.1 eV in 3 of 11. One ordered boundary or interface at 0 K isn't a real one, which is more disordered and has many routes.", "lab_check": "Too few measurements could be compared to pass or fail our migration barriers in semiconductors. The mean error of r²SCAN was 1.39 eV for 5 activation energies of guests in polycrystalline Si, two of them of one guest (51% of their size, with 4 of ours too low). A dopant's measured one includes the cost of forming the defect that carries it, which a migration barrier doesn't. Counted instead from the dopant on its site, as we did only afterwards, As's two values are 30 and 33% too low.", "clean_boundary": {"method": "r²SCAN", "crystal": "diamond", "sigma": 11, "disorientation_deg": 50.48, "energy_J_m2": 0.454, "excess_volume_A": 0.49, "work_of_separation_J_m2": 2.76, "roomiest_hole_radius_A": 3.09, "roomiest_hole_radius_in_the_bulk_A": 2.36, "repeat_in_coincidence_cells": 2, "found_by": "A search of 7,319 trials on interatomic potentials, ranked by the learned PET-MAD, varied the grains' slide, the boundary's number of atoms and its repeat, at the crystal's composition. r²SCAN relaxed the lowest candidates, and this is the lowest of those that ended soundly, or the simplest that ties with it."}, "gap_of_the_perfect_crystal_eV": {"r²SCAN": 0.77, "HSE06": 1.14, "DD-PBE0": 0.99, "PBEsol": 0.47}, "in_the_perfect_crystal": [{"defect": "H as an interstitial", "searched": {"PET-MAD": {"starts": 51, "forms": 2, "paths": 15}, "r²SCAN": {"forms": 1, "paths": 1, "further_tops_looked_at": 2}}, "forms": [{"form": "A", "H": {"neighbours_A": {"Si": [1.58, 1.59]}, "next_atom_beyond_those_A": 3.04, "Voronoi_volume_A3": 18.4, "Bader_charge_e": -0.77}, "levels": {"r²SCAN": {"highest_filled": {"eV": -0.17, "share_near_the_defect": 0.02}, "lowest_empty": {"eV": 0.74, "share_near_the_defect": 0.39}}, "HSE06": {"highest_filled": {"eV": -0.17, "share_near_the_defect": 0.02}, "lowest_empty": {"eV": 1.13, "share_near_the_defect": 0.36}}}, "over_the_lowest_form_eV": {"r²SCAN": 0.0}}], "main_hops": [{"hop": 1, "between_forms": ["A", "A"], "atoms_that_move_A": [["H", 1.96]], "H_at_the_top": {"neighbours_A": {"Si": [1.57, 1.99, 1.99]}, "next_atom_beyond_those_A": 3.03, "Voronoi_volume_A3": 14.7, "Bader_charge_e": -0.7}, "levels": {"r²SCAN": {"highest_filled": {"eV": -0.17, "share_near_the_defect": 0.04}, "lowest_empty": {"eV": 0.72, "share_near_the_defect": 0.47}}, "HSE06": {"highest_filled": {"eV": -0.17, "share_near_the_defect": 0.04}, "lowest_empty": {"eV": 1.1, "share_near_the_defect": 0.45}}}, "top_over_its_two_ends_eV": {"r²SCAN": [0.48, 0.48]}, "top_over_the_lowest_form_eV": {"r²SCAN": 0.48}}], "lowest_route_in_any_direction": {"hops_in_a_repeat": 2, "repeat_A": 3.85, "highest_hop": 1, "migration_barrier_eV": {"r²SCAN": 0.48, "HSE06": 0.5, "DD-PBE0": 0.46, "PBEsol": 0.31}}}], "at_the_boundary": [{"defect": "H as an interstitial", "searched": {"PET-MAD": {"starts": 136, "forms": 50, "paths": 238}, "r²SCAN": {"forms": 24, "paths": 7, "further_tops_looked_at": 48}}, "forms": [{"form": "A", "H": {"height_A": 1.77, "neighbours_A": {"Si": [1.66, 1.66]}, "next_atom_beyond_those_A": 2.94, "Voronoi_volume_A3": 17.0}, "levels": {"r²SCAN": {"highest_filled": {"eV": -0.32, "share_near_the_defect": 0.01}, "lowest_empty": {"eV": 0.55, "share_near_the_defect": 0.57}}, "HSE06": {"highest_filled": {"eV": -0.31, "share_near_the_defect": 0.01}, "lowest_empty": {"eV": 0.96, "share_near_the_defect": 0.58}}}, "over_the_lowest_form_eV": {"r²SCAN": 0.0}}, {"form": "B", "H": {"height_A": 1.62, "neighbours_A": {"Si": [1.62, 1.63]}, "next_atom_beyond_those_A": 3.01, "Voronoi_volume_A3": 22.6, "Bader_charge_e": -0.75}, "levels": {"r²SCAN": {"highest_filled": {"eV": -0.32, "share_near_the_defect": 0.01}, "lowest_empty": {"eV": 0.69, "share_near_the_defect": 0.43}}}, "over_the_lowest_form_eV": {"r²SCAN": 0.33}}, {"form": "C", "H": {"height_A": 2.85, "neighbours_A": {"Si": [1.61, 1.62]}, "next_atom_beyond_those_A": 2.87, "Voronoi_volume_A3": 19.3, "Bader_charge_e": -0.76}, "levels": {"r²SCAN": {"highest_filled": {"eV": -0.31, "share_near_the_defect": 0.0}, "lowest_empty": {"eV": 0.7, "share_near_the_defect": 0.38}}}, "over_the_lowest_form_eV": {"r²SCAN": 0.36}}, {"form": "D", "H": {"height_A": 0.82, "neighbours_A": {"Si": [1.61, 1.62]}, "next_atom_beyond_those_A": 2.98, "Voronoi_volume_A3": 21.4, "Bader_charge_e": -0.76}, "levels": {"r²SCAN": {"highest_filled": {"eV": -0.33, "share_near_the_defect": 0.01}, "lowest_empty": {"eV": 0.74, "share_near_the_defect": 0.38}}}, "over_the_lowest_form_eV": {"r²SCAN": 0.38}}, {"form": "E", "H": {"height_A": 0.0, "neighbours_A": {"Si": [1.6, 1.61]}, "next_atom_beyond_those_A": 2.78, "Voronoi_volume_A3": 16.7, "Bader_charge_e": -0.75}, "levels": {"r²SCAN": {"highest_filled": {"eV": -0.33, "share_near_the_defect": 0.01}, "lowest_empty": {"eV": 0.58, "share_near_the_defect": 0.55}}}, "over_the_lowest_form_eV": {"r²SCAN": 0.41}}, {"form": "F", "H": {"height_A": 2.83, "neighbours_A": {"Si": [1.6, 1.62]}, "next_atom_beyond_those_A": 2.82, "Voronoi_volume_A3": 18.9, "Bader_charge_e": -0.77}, "levels": {"r²SCAN": {"highest_filled": {"eV": -0.31, "share_near_the_defect": 0.0}, "lowest_empty": {"eV": 0.77, "share_near_the_defect": 0.33}}}, "over_the_lowest_form_eV": {"r²SCAN": 0.41}}, {"form": "G", "H": {"height_A": 1.01, "neighbours_A": {"Si": [1.61, 1.62]}, "next_atom_beyond_those_A": 2.94, "Voronoi_volume_A3": 21.8}, "levels": {"r²SCAN": {"highest_filled": {"eV": -0.33, "share_near_the_defect": 0.01}, "lowest_empty": {"eV": 0.77, "share_near_the_defect": 0.36}}}, "over_the_lowest_form_eV": {"r²SCAN": 0.41}}], "main_hops": [{"hop": 1, "between_forms": ["G", "E"], "atoms_that_move_A": [["H", 2.28]], "H_at_the_top": {"height_A": 1.06, "neighbours_A": {"Si": [1.58, 1.83, 1.99]}, "next_atom_beyond_those_A": 2.71, "Voronoi_volume_A3": 12.8, "Bader_charge_e": -0.76}, "levels": {"r²SCAN": {"highest_filled": {"eV": -0.33, "share_near_the_defect": 0.02}, "lowest_empty": {"eV": 0.75, "share_near_the_defect": 0.54}}}, "top_over_its_two_ends_eV": {"r²SCAN": [0.47, 0.47]}, "top_over_the_lowest_form_eV": {"r²SCAN": 0.88}}, {"hop": 2, "between_forms": ["A", "F"], "atoms_that_move_A": [["H", 2.34]], "H_at_the_top": {"height_A": 2.84, "neighbours_A": {"Si": [1.58, 1.87]}, "next_atom_beyond_those_A": 2.11, "Voronoi_volume_A3": 12.9}, "levels": {"r²SCAN": {"highest_filled": {"eV": -0.31, "share_near_the_defect": 0.01}, "lowest_empty": {"eV": 0.78, "share_near_the_defect": 0.47}}}, "top_over_its_two_ends_eV": {"r²SCAN": [0.89, 0.49]}, "top_over_the_lowest_form_eV": {"r²SCAN": 0.89}}, {"hop": 3, "between_forms": ["D", "B"], "atoms_that_move_A": [["H", 1.78]], "H_at_the_top": {"height_A": 0.75, "neighbours_A": {"Si": [1.58, 2.08, 2.12]}, "next_atom_beyond_those_A": 2.87, "Voronoi_volume_A3": 20.1, "Bader_charge_e": -0.58}, "levels": {"r²SCAN": {"highest_filled": {"eV": -0.32, "share_near_the_defect": 0.01}, "lowest_empty": {"eV": 0.72, "share_near_the_defect": 0.51}}, "HSE06": {"highest_filled": {"eV": -0.32, "share_near_the_defect": 0.01}, "lowest_empty": {"eV": 1.08, "share_near_the_defect": 0.49}}}, "top_over_its_two_ends_eV": {"r²SCAN": [0.52, 0.57]}, "top_over_the_lowest_form_eV": {"r²SCAN": 0.9}}, {"hop": 4, "between_forms": ["A", "C"], "atoms_that_move_A": [["H", 2.28]], "H_at_the_top": {"height_A": 2.86, "neighbours_A": {"Si": [1.58, 1.85]}, "next_atom_beyond_those_A": 2.1, "Voronoi_volume_A3": 12.9}, "levels": {"r²SCAN": {"highest_filled": {"eV": -0.31, "share_near_the_defect": 0.01}, "lowest_empty": {"eV": 0.78, "share_near_the_defect": 0.44}}, "HSE06": {"highest_filled": {"eV": -0.31, "share_near_the_defect": 0.01}, "lowest_empty": {"eV": 1.16, "share_near_the_defect": 0.43}}}, "top_over_its_two_ends_eV": {"r²SCAN": [0.91, 0.55]}, "top_over_the_lowest_form_eV": {"r²SCAN": 0.91}}], "lowest_route_along_[1-10]": {"hops_in_a_repeat": 7, "repeat_A": {"[1-10]": 1.92, "[33-2]": 6.38}, "highest_hop": 4, "migration_barrier_eV": {"r²SCAN": 0.91, "HSE06": 0.88, "DD-PBE0": 0.83, "PBEsol": 0.68}}, "lowest_route_along_[33-2]": {"hops_in_a_repeat": 7, "repeat_A": {"[1-10]": 1.92, "[33-2]": 6.38}, "highest_hop": 4, "migration_barrier_eV": {"r²SCAN": 0.91, "HSE06": 0.88, "DD-PBE0": 0.83, "PBEsol": 0.68}}}], "result": {"in the perfect crystal": {"migration_barrier_eV": {"r²SCAN": 0.48, "HSE06": 0.5, "DD-PBE0": 0.46, "PBEsol": 0.31}}, "along [1-10]": {"migration_barrier_eV": {"r²SCAN": 0.91, "HSE06": 0.88, "DD-PBE0": 0.83, "PBEsol": 0.68}}, "along [33-2]": {"migration_barrier_eV": {"r²SCAN": 0.91, "HSE06": 0.88, "DD-PBE0": 0.83, "PBEsol": 0.68}}, "easiest_direction_less_the_perfect_crystal_eV": {"r²SCAN": 0.43, "HSE06": 0.38, "DD-PBE0": 0.37, "PBEsol": 0.37}, "agreement": "The methods agree on the sign. In r²SCAN, HSE06, DD-PBE0 and PBEsol the migration barrier is higher along the boundary. They span 0.06 eV, or 14% of the largest. A charged cell gives no segregation energy, so this doesn't say whether the boundary carries more or less than the crystal. A barrier can be higher only because the defect is bound.", "log10_rates": {"about": "The common logarithm of (kT/h) exp(−E/kT), per second, with that migration barrier as E. The prefactor is assumed, and entropies and correlation are left out, so it may be off by a few powers of ten. It's for a defect that is already there.", "at_400_C": {"easiest direction": {"r²SCAN": 6.3, "HSE06": 6.6, "DD-PBE0": 6.9, "PBEsol": 8.1, "spread": 1.8}, "perfect crystal": {"r²SCAN": 9.6, "HSE06": 9.4, "DD-PBE0": 9.7, "PBEsol": 10.8, "spread": 1.4}}, "at_1000_C": {"easiest direction": {"r²SCAN": 9.8, "HSE06": 9.9, "DD-PBE0": 10.1, "PBEsol": 10.7, "spread": 0.9}, "perfect crystal": {"r²SCAN": 11.5, "HSE06": 11.4, "DD-PBE0": 11.6, "PBEsol": 12.2, "spread": 0.8}}}}, "structures": {"of": "H as an interstitial, at the boundary, relaxed in r²SCAN", "cell_A": [[9.6241, 6.3839, 0.0], [-3.8497, 12.7679, 0.0], [0.0, 0.0, 33.8121]], "boundary_at_z_A": 16.91, "symbols": "Si Si Si Si Si Si Si Si Si Si Si Si Si Si Si Si Si Si Si Si Si Si Si Si Si Si Si Si Si Si Si Si Si Si Si Si Si Si Si Si Si Si Si Si Si Si Si Si Si Si Si Si Si Si Si Si Si Si Si Si Si Si Si Si Si Si Si Si Si Si Si Si Si Si Si Si Si Si Si Si Si Si Si Si Si Si Si Si Si Si Si Si Si Si Si Si Si Si Si Si Si Si Si Si Si Si Si Si Si Si Si Si Si Si Si Si Si Si Si Si Si Si Si Si Si Si Si Si Si Si Si Si Si Si Si Si Si Si Si Si Si Si Si Si Si Si Si Si Si Si Si Si Si Si Si Si Si Si Si Si Si Si Si Si Si Si Si Si Si Si Si Si Si Si Si Si Si Si Si Si Si Si Si Si Si Si Si Si Si Si Si Si Si Si Si Si Si Si Si Si Si Si Si Si Si Si Si Si Si Si Si Si Si Si Si Si Si Si Si Si Si Si Si Si Si Si Si Si Si Si Si Si Si Si Si Si Si Si Si Si H", "lowest_form_A": [[4.8, 5.79, 0.0], [2.8, 4.47, 0.0], [8.7, 6.03, 0.0], [6.86, 4.53, 0.0], [2.2, 3.12, 1.83], [7.44, 3.18, 1.84], [2.82, 0.79, 2.0], [2.82, 0.79, 31.82], [7.44, 3.18, 31.97], [2.2, 3.12, 31.98], [6.72, 12.17, 0.0], [4.72, 10.86, 0.0], [10.63, 12.41, 0.0], [8.78, 10.91, 0.0], [4.13, 9.5, 1.83], [9.37, 9.57, 1.84], [4.75, 7.17, 2.0], [4.75, 7.17, 31.82], [9.37, 9.57, 31.97], [4.13, 9.5, 31.98], [8.65, 18.56, 0.0], [6.65, 17.24, 0.0], [12.55, 18.8, 0.0], [10.71, 17.3, 0.0], [6.05, 15.88, 1.83], [11.29, 15.95, 1.84], [6.67, 13.56, 2.0], [6.67, 13.56, 31.82], [11.29, 15.95, 31.97], [6.05, 15.88, 31.98], [6.79, 0.9, 2.02], [4.82, 0.35, 3.23], [0.94, 0.2, 3.32], [6.81, 4.4, 3.76], [2.82, 4.29, 3.8], [4.84, 3.76, 4.91], [8.64, 3.79, 5.1], [4.82, 1.44, 5.31], [0.95, 1.43, 5.36], [2.9, 0.87, 6.56], [6.72, 0.85, 6.58], [4.82, 4.93, 6.98], [8.66, 4.94, 7.12], [2.92, 4.35, 8.27], [6.7, 4.35, 8.27], [2.91, 2.02, 8.62], [6.71, 2.02, 8.62], [0.97, 1.44, 9.82], [4.81, 1.43, 9.9], [2.9, 5.53, 10.31], [6.72, 5.51, 10.33], [8.67, 4.94, 11.54], [4.8, 4.94, 11.58], [0.98, 2.61, 11.84], [4.82, 2.62, 11.95], [6.8, 2.09, 13.1], [2.86, 1.94, 13.11], [8.66, 6.16, 13.58], [4.83, 6.05, 13.65], [2.88, 5.53, 14.89], [6.8, 5.58, 14.92], [2.61, 3.19, 15.06], [7.41, 3.26, 15.08], [6.83, 1.91, 16.92], [0.92, 0.38, 16.87], [4.85, 0.56, 16.93], [2.81, 1.83, 16.96], [7.42, 3.26, 18.75], [2.18, 3.21, 18.76], [6.79, 5.58, 18.92], [2.83, 5.49, 18.95], [4.8, 6.04, 20.15], [8.68, 6.18, 20.23], [2.81, 1.98, 20.68], [6.8, 2.09, 20.72], [4.79, 2.62, 21.83], [0.98, 2.59, 22.02], [4.8, 4.94, 22.24], [8.68, 4.95, 22.27], [6.72, 5.51, 23.47], [2.9, 5.53, 23.51], [4.8, 1.44, 23.9], [0.96, 1.44, 24.04], [6.7, 2.03, 25.18], [2.92, 2.03, 25.2], [6.7, 4.36, 25.53], [2.92, 4.36, 25.55], [8.66, 4.94, 26.7], [4.82, 4.94, 26.83], [6.72, 0.85, 27.23], [2.9, 0.88, 27.26], [0.95, 1.43, 28.46], [4.82, 1.45, 28.5], [8.64, 3.79, 28.72], [4.84, 3.76, 28.9], [2.82, 4.29, 30.02], [6.81, 4.4, 30.06], [0.94, 0.2, 30.5], [4.82, 0.35, 30.59], [6.79, 0.9, 31.79], [8.72, 7.28, 2.02], [6.74, 6.73, 3.23], [2.87, 6.59, 3.31], [8.74, 10.79, 3.76], [4.75, 10.67, 3.8], [6.76, 10.14, 4.91], [10.57, 10.17, 5.1], [6.75, 7.83, 5.32], [2.87, 7.82, 5.35], [4.82, 7.26, 6.55], [8.65, 7.23, 6.59], [6.74, 11.32, 6.98], [10.58, 11.32, 7.12], [4.84, 10.74, 8.26], [8.63, 10.74, 8.28], [4.83, 8.41, 8.6], [8.63, 8.41, 8.64], [2.88, 7.82, 9.78], [6.72, 7.82, 9.89], [4.82, 11.91, 10.31], [8.64, 11.89, 10.34], [10.6, 11.34, 11.54], [6.72, 11.33, 11.58], [2.89, 8.97, 11.8], [6.68, 9.01, 11.95], [8.68, 8.45, 13.07], [4.73, 8.38, 13.14], [10.6, 12.52, 13.6], [6.7, 12.44, 13.65], [4.75, 11.87, 14.89], [8.67, 12.03, 14.92], [4.11, 9.58, 15.07], [8.92, 9.66, 15.08], [8.7, 8.28, 16.96], [2.85, 6.74, 16.93], [6.72, 6.95, 16.93], [4.69, 8.24, 16.92], [9.34, 9.67, 18.76], [4.11, 9.59, 18.76], [8.72, 11.99, 18.92], [4.76, 11.87, 18.94], [6.72, 12.42, 20.14], [10.6, 12.56, 20.24], [4.74, 8.37, 20.67], [8.72, 8.48, 20.72], [6.71, 9.01, 21.83], [2.9, 8.98, 22.02], [6.72, 11.33, 22.23], [10.6, 11.33, 22.28], [8.64, 11.89, 23.48], [4.83, 11.92, 23.5], [6.73, 7.83, 23.9], [2.89, 7.83, 24.04], [8.62, 8.41, 25.18], [4.84, 8.41, 25.2], [8.63, 10.74, 25.53], [4.84, 10.74, 25.55], [10.58, 11.32, 26.7], [6.74, 11.32, 26.84], [8.64, 7.24, 27.23], [4.83, 7.26, 27.26], [2.87, 7.82, 28.45], [6.75, 7.83, 28.5], [10.57, 10.17, 28.72], [6.76, 10.15, 28.9], [4.75, 10.67, 30.02], [8.74, 10.79, 30.06], [2.87, 6.59, 30.5], [6.74, 6.73, 30.59], [8.72, 7.29, 31.79], [10.64, 13.67, 2.02], [8.67, 13.12, 3.23], [4.79, 12.97, 3.32], [10.66, 17.17, 3.76], [6.67, 17.05, 3.8], [8.68, 16.53, 4.91], [12.49, 16.55, 5.09], [8.67, 14.21, 5.31], [4.8, 14.2, 5.36], [6.75, 13.64, 6.56], [10.56, 13.62, 6.58], [8.67, 17.7, 6.98], [12.5, 17.7, 7.11], [6.77, 17.12, 8.27], [10.55, 17.12, 8.28], [6.77, 14.79, 8.62], [10.55, 14.79, 8.63], [4.81, 14.21, 9.78], [8.65, 14.21, 9.92], [6.76, 18.29, 10.32], [10.57, 18.27, 10.34], [12.52, 17.71, 11.54], [8.66, 17.69, 11.59], [4.82, 15.36, 11.79], [8.64, 15.37, 11.99], [10.65, 14.84, 13.13], [6.65, 14.77, 13.14], [12.52, 18.94, 13.58], [8.67, 18.77, 13.68], [6.68, 18.25, 14.87], [10.66, 18.35, 14.92], [6.02, 15.97, 15.07], [11.28, 16.02, 15.08], [10.68, 14.68, 16.91], [4.77, 13.12, 16.92], [8.66, 13.38, 16.93], [6.6, 14.63, 16.91], [11.27, 16.03, 18.75], [6.02, 15.98, 18.75], [10.65, 18.34, 18.92], [6.68, 18.27, 18.92], [8.65, 18.8, 20.14], [12.53, 18.94, 20.24], [6.66, 14.76, 20.66], [10.65, 14.86, 20.72], [8.63, 15.39, 21.83], [4.83, 15.36, 22.01], [8.64, 17.71, 22.22], [12.52, 17.72, 22.28], [10.57, 18.28, 23.47], [6.75, 18.3, 23.5], [8.65, 14.21, 23.9], [4.81, 14.21, 24.03], [10.55, 14.8, 25.18], [6.77, 14.8, 25.2], [10.55, 17.13, 25.53], [6.77, 17.12, 25.55], [12.5, 17.71, 26.7], [8.67, 17.71, 26.83], [10.56, 13.62, 27.23], [6.75, 13.64, 27.26], [4.8, 14.2, 28.45], [8.67, 14.21, 28.5], [12.49, 16.56, 28.72], [8.69, 16.53, 28.9], [6.67, 17.06, 30.02], [10.66, 17.17, 30.06], [4.79, 12.97, 30.5], [8.67, 13.12, 30.59], [10.64, 13.67, 31.79], [0.95, 3.26, 15.13]], "top_of_the_easiest_route_A": [[4.8, 5.79, 0.0], [2.8, 4.47, 0.0], [8.7, 6.03, 0.0], [6.86, 4.53, 0.0], [2.2, 3.12, 1.83], [7.44, 3.18, 1.84], [2.82, 0.79, 2.0], [2.82, 0.79, 31.82], [7.44, 3.18, 31.97], [2.2, 3.12, 31.98], [6.72, 12.17, 0.0], [4.72, 10.86, 0.0], [10.63, 12.41, 0.0], [8.78, 10.91, 0.0], [4.13, 9.5, 1.83], [9.37, 9.57, 1.84], [4.75, 7.17, 2.0], [4.75, 7.17, 31.82], [9.37, 9.57, 31.97], [4.13, 9.5, 31.98], [8.65, 18.56, 0.0], [6.65, 17.24, 0.0], [12.55, 18.8, 0.0], [10.71, 17.3, 0.0], [6.05, 15.88, 1.83], [11.29, 15.95, 1.84], [6.67, 13.56, 2.0], [6.67, 13.56, 31.82], [11.29, 15.95, 31.97], [6.05, 15.88, 31.98], [6.79, 0.9, 2.02], [4.82, 0.35, 3.22], [0.94, 0.2, 3.32], [6.81, 4.4, 3.76], [2.82, 4.29, 3.8], [4.84, 3.76, 4.91], [8.64, 3.79, 5.1], [4.83, 1.45, 5.31], [0.95, 1.44, 5.36], [2.91, 0.87, 6.55], [6.72, 0.85, 6.59], [4.82, 4.94, 6.98], [8.66, 4.94, 7.12], [2.92, 4.36, 8.26], [6.71, 4.36, 8.28], [2.93, 2.03, 8.61], [6.7, 2.03, 8.63], [0.97, 1.43, 9.76], [4.81, 1.44, 9.92], [2.91, 5.53, 10.31], [6.72, 5.51, 10.34], [8.68, 4.95, 11.54], [4.8, 4.94, 11.59], [1.0, 2.59, 11.77], [4.8, 2.63, 11.98], [6.81, 2.1, 13.11], [2.83, 1.97, 13.14], [8.68, 6.16, 13.61], [4.81, 6.03, 13.67], [2.83, 5.51, 14.89], [6.8, 5.58, 14.92], [2.26, 3.21, 15.09], [7.42, 3.26, 15.08], [6.83, 1.91, 16.91], [0.94, 0.33, 16.91], [4.84, 0.59, 16.91], [2.77, 1.84, 16.93], [7.42, 3.26, 18.75], [2.18, 3.2, 18.76], [6.8, 5.58, 18.92], [2.83, 5.48, 18.94], [4.8, 6.03, 20.15], [8.68, 6.18, 20.23], [2.81, 1.98, 20.67], [6.8, 2.09, 20.71], [4.79, 2.62, 21.83], [0.98, 2.59, 22.01], [4.8, 4.93, 22.23], [8.68, 4.94, 22.28], [6.72, 5.51, 23.47], [2.9, 5.53, 23.5], [4.8, 1.44, 23.9], [0.96, 1.44, 24.03], [6.7, 2.02, 25.18], [2.92, 2.02, 25.2], [6.7, 4.36, 25.53], [2.92, 4.36, 25.55], [8.66, 4.94, 26.7], [4.82, 4.94, 26.83], [6.72, 0.85, 27.23], [2.9, 0.87, 27.26], [0.95, 1.43, 28.45], [4.82, 1.44, 28.5], [8.64, 3.79, 28.72], [4.84, 3.76, 28.9], [2.82, 4.29, 30.02], [6.81, 4.4, 30.06], [0.94, 0.2, 30.5], [4.82, 0.35, 30.59], [6.79, 0.9, 31.79], [8.72, 7.29, 2.02], [6.74, 6.73, 3.22], [2.87, 6.59, 3.32], [8.74, 10.79, 3.75], [4.75, 10.67, 3.8], [6.76, 10.15, 4.91], [10.57, 10.17, 5.1], [6.75, 7.83, 5.31], [2.88, 7.82, 5.36], [4.83, 7.26, 6.56], [8.64, 7.23, 6.58], [6.75, 11.32, 6.98], [10.58, 11.32, 7.11], [4.85, 10.74, 8.27], [8.63, 10.74, 8.28], [4.85, 8.41, 8.62], [8.63, 8.41, 8.63], [2.89, 7.83, 9.78], [6.74, 7.83, 9.92], [4.83, 11.92, 10.31], [8.64, 11.9, 10.33], [10.6, 11.33, 11.53], [6.72, 11.35, 11.58], [2.91, 8.98, 11.8], [6.68, 9.04, 11.98], [8.72, 8.44, 13.05], [4.73, 8.37, 13.16], [10.62, 12.56, 13.57], [6.71, 12.43, 13.67], [4.75, 11.87, 14.89], [8.72, 12.05, 14.89], [4.1, 9.59, 15.07], [9.26, 9.73, 15.24], [8.75, 8.23, 16.96], [2.84, 6.74, 16.92], [6.72, 6.96, 16.92], [4.68, 8.24, 16.92], [9.34, 9.65, 18.75], [4.1, 9.59, 18.76], [8.72, 11.97, 18.91], [4.76, 11.86, 18.94], [6.73, 12.41, 20.14], [10.6, 12.56, 20.23], [4.74, 8.36, 20.67], [8.72, 8.48, 20.72], [6.71, 9.0, 21.83], [2.9, 8.97, 22.01], [6.72, 11.32, 22.23], [10.6, 11.33, 22.28], [8.64, 11.89, 23.47], [4.83, 11.91, 23.5], [6.73, 7.83, 23.9], [2.89, 7.82, 24.03], [8.63, 8.41, 25.18], [4.84, 8.41, 25.2], [8.63, 10.74, 25.53], [4.84, 10.74, 25.55], [10.58, 11.32, 26.7], [6.74, 11.32, 26.83], [8.64, 7.23, 27.23], [4.83, 7.26, 27.26], [2.87, 7.82, 28.45], [6.75, 7.83, 28.5], [10.57, 10.17, 28.72], [6.76, 10.14, 28.9], [4.75, 10.67, 30.02], [8.74, 10.79, 30.06], [2.87, 6.59, 30.5], [6.74, 6.73, 30.59], [8.72, 7.29, 31.79], [10.64, 13.67, 2.02], [8.67, 13.12, 3.22], [4.79, 12.97, 3.32], [10.66, 17.17, 3.76], [6.67, 17.06, 3.8], [8.69, 16.53, 4.91], [12.49, 16.56, 5.1], [8.67, 14.21, 5.31], [4.8, 14.2, 5.36], [6.76, 13.64, 6.56], [10.57, 13.62, 6.58], [8.67, 17.71, 6.98], [12.51, 17.71, 7.12], [6.77, 17.12, 8.26], [10.56, 17.13, 8.28], [6.77, 14.79, 8.61], [10.56, 14.8, 8.63], [4.82, 14.22, 9.78], [8.66, 14.22, 9.92], [6.76, 18.29, 10.31], [10.57, 18.28, 10.34], [12.53, 17.72, 11.54], [8.66, 17.71, 11.59], [4.83, 15.37, 11.8], [8.64, 15.39, 11.99], [10.66, 14.87, 13.11], [6.66, 14.76, 13.15], [12.53, 18.95, 13.59], [8.66, 18.8, 13.68], [6.7, 18.24, 14.88], [10.66, 18.36, 14.91], [6.03, 15.96, 15.07], [11.27, 16.04, 15.08], [10.68, 14.68, 16.91], [4.77, 13.12, 16.92], [8.67, 13.38, 16.92], [6.61, 14.62, 16.91], [11.27, 16.04, 18.75], [6.03, 15.96, 18.76], [10.65, 18.36, 18.91], [6.68, 18.24, 18.95], [8.66, 18.8, 20.14], [12.53, 18.94, 20.23], [6.66, 14.74, 20.67], [10.65, 14.86, 20.71], [8.64, 15.38, 21.83], [4.83, 15.36, 22.01], [8.65, 17.7, 22.23], [12.52, 17.71, 22.27], [10.57, 18.27, 23.48], [6.76, 18.3, 23.5], [8.65, 14.21, 23.9], [4.81, 14.21, 24.03], [10.55, 14.79, 25.18], [6.77, 14.79, 25.2], [10.55, 17.12, 25.53], [6.77, 17.12, 25.55], [12.51, 17.71, 26.7], [8.67, 17.7, 26.83], [10.56, 13.62, 27.23], [6.75, 13.64, 27.26], [4.8, 14.2, 28.45], [8.67, 14.21, 28.5], [12.49, 16.56, 28.72], [8.69, 16.53, 28.9], [6.67, 17.05, 30.02], [10.66, 17.17, 30.06], [4.79, 12.97, 30.5], [8.67, 13.12, 30.59], [10.64, 13.67, 31.79], [0.49, 2.77, 14.04]]}, "run_times": ["search for forms and paths on the learned potential PET-MAD (241 atoms): 7,427 s on 16 vCPUs (AMD EPYC 9755).", "r²SCAN relaxations of forms, paths and saddles in the DFT code, 55 runs (241 atoms): 9 to 145 s each on one H100.", "search for forms and paths on the learned potential PET-MAD, 10 runs (217 to 241 atoms): 2 to 1,748 s each on 8 vCPUs (AMD EPYC, AMD EPYC 9755, Intel Xeon).", "r²SCAN single point, with a search for lower electronic states, in the DFT code, 13 runs (216 to 241 atoms): 17 to 24 s each on one H100.", "HSE06 stresses of the perfect crystal, for its lattice, in the DFT code (2 atoms): 7 s on 16 vCPUs (AMD EPYC).", "HSE06 single point, with a search for lower electronic states, in the DFT code, 5 runs (217 to 241 atoms): 42 to 66 s each on one H100.", "r²SCAN electronic permittivity of the perfect crystal (2 atoms): 3 s on 16 vCPUs (AMD EPYC).", "DD-PBE0 stresses of the perfect crystal, for its lattice, in the DFT code (2 atoms): 12 s on 16 vCPUs (AMD EPYC).", "DD-PBE0 single point, with a search for lower electronic states, in the DFT code, 4 runs (240 to 241 atoms): 71 to 80 s each on one H100.", "PBEsol stresses of the perfect crystal, for its lattice, in the DFT code (2 atoms): 3 s on 16 vCPUs (AMD EPYC).", "PBEsol single point, with a search for lower electronic states, in the DFT code, 4 runs (240 to 241 atoms): 17 to 18 s each on one H100.", "r²SCAN band edges of the perfect crystal (2 atoms): 3 s on 16 vCPUs (AMD EPYC).", "HSE06 band edges of the perfect crystal (2 atoms): 5 s on 16 vCPUs (AMD EPYC).", "DD-PBE0 band edges of the perfect crystal (2 atoms): 6 s on 16 vCPUs (AMD EPYC).", "PBEsol band edges of the perfect crystal (2 atoms): 3 s on 16 vCPUs (AMD EPYC).", "r²SCAN relaxations of forms, paths and saddles in the DFT code, 5 runs (217 atoms): 297 to 2,229 s each on 8 vCPUs (AMD EPYC).", "r²SCAN single point, with a search for lower electronic states, in the DFT code, 2 runs (217 atoms): 251 to 413 s each on 16 vCPUs (AMD EPYC).", "HSE06 single point, with a search for lower electronic states, in the DFT code, 2 runs (216 to 217 atoms): 39 to 42 s each on one H200.", "DD-PBE0 single point, with a search for lower electronic states, in the DFT code, 3 runs (216 to 217 atoms): 41 to 49 s each on one H200.", "PBEsol single point, with a search for lower electronic states, in the DFT code, 3 runs (216 to 217 atoms): 12 to 14 s each on one H200."]}